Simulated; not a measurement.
{"material": "amorphous SiO₂/largely crystalline HfO₂ with an oxide layer of Po, at 3.6×10¹⁴ cations/cm²", "family": "thinner and thicker dipole layers between amorphous silica and largely crystalline hafnia", "design": {"dopant": "Po", "codopant": null, "share": 50, "cations": 4}, "added_cations_1e14_per_cm2": {"Po": 3.63}, "method": "Learned potentials made this structure. NEP89 quenched the two films, and PET-MAD relaxed them, and then, with every mass set to 25 u, melted the middle of the stack at 5000 K, held it at 3200 K for 4.5 ps, cooled it to 1400 K in 9 ps and then to 100 K, and relaxed it. r²SCAN at 500 eV (PAW, Γ point, dipole correction) then relaxed it for up to 12 steps, towards 0.12 eV/Å. Atoms tagged 0 stayed where the potentials put them, and those tagged 2 moved as one body. The undoped stacks' and crystalline oxides' values were calculated beforehand in the DFT code, with the same PAW files. A threshold shift is the vacuum step of a blank, which is the same stack with a layer of HfO₂, less this stack's. The blank's layer has as many cations as this one. What HSE06 adds to the blank is taken from a blank with eight. No cell was tested for whether bonds still join the silica to the hafnia.", "check_against_measurements": "At this dose the method failed its check. With La, Al and Y, mean shifts from the blank were 0.165 V off, where predicting no shift gives 0.166, though the three came out in the measured order. From the stack with no layer, which wasn't the check's zero, they were 0.05 V off. The measured values were interpolated or scaled from other doses, and the other elements and quantities are unchecked at this one. No measured shift was compared for Po.", "limits": "There is no silicon channel, gate metal or fixed charge, and the layer was put at the interface by hand. The potentials have no explicit long-range electrostatics. PET-MAD's energies favour large dipoles more than r²SCAN's do, so it probably exaggerates differences between layers. The slab's free faces can set its gap. The melt's height is fixed by an assumed volume for each oxide, which the added thickness mostly repeats.", "note": "This is one small glass. Its step scatters from glass to glass by 0.6 to 1.2 V, depending on the layer, so only the mean of many is a prediction. A state's shares are as the DFT code divides it among the atoms, and another division would give other shares.", "zero_of_the_shifts": "The blank only adds HfO₂ to HfO₂, which should shift nothing, yet its vacuum step lies 0.21 ± 0.05 V from that of the stack with no layer, for an unknown cause. So the zero of these shifts is unsure by about that much, and those from the blank were mostly more negative than the measured ones.", "threshold_shift_of_all_cells_V": {"mean": -0.795, "standard_error": 0.072, "cells": 125, "mean_from_the_stack_with_no_layer": -0.567}, "r2SCAN": {"vacuum_step_hafnia_less_silica_eV": -0.225, "slab_gap_eV": 2.636, "highest_filled_state_shares": {"O": 0.94, "Si": 0.0, "Hf": 0.04, "Po": 0.03}, "lowest_empty_state_shares": {"O": 0.49, "Si": 0.01, "Hf": 0.03, "Po": 0.48}, "threshold_shift_V": -0.582, "largest_force_left_eV_per_angstrom": 0.212, "dopants": {"Po": {"effective_coordination_number": 3.74, "oxygen_bond_angstrom": 2.083, "share_of_its_oxygens_on_Si": 0.2, "share_of_its_oxygens_on_Hf": 0.8}}, "Si_O_Si_bridges": 46, "oxygens_on_one_Si": 4, "O_O_bonds": 0}, "HSE06_on_that_structure": {"vacuum_step_hafnia_less_silica_eV": -0.247, "slab_gap_eV": 3.554}, "structure_from_the_learned_potentials": {"cell_angstrom": [10.5, 10.5, 28.0], "elements": "O Si Si O O Si Si O O Si O O Si O O O O O Si O O O O O O O O O Si O O Si O O O Si Si O O O Si O O O Si O O Si O O Si Si Si O Si O O O O Si O O Si Si Si O Si Si O O O O Hf Hf O Hf Hf O O O Hf Hf O O O O O O O O O O Hf O O O Hf Hf Hf O O O O O O Hf O Hf O O O O O O O O O Hf Hf Hf O O O Hf O O O Hf O O Hf Hf Hf O O Hf O O Hf O O Hf O Hf Po O Po Po O O O O Po O O O", "tags": "100010111110100100110000101010101110111100001000010111000110101000100110121112112212122212122221121221112221121211222221211111121211212222111122111111111111", "positions_angstrom": [[10.477, 10.478, 10.136], [2.773, 7.508, 6.09], [5.548, 6.995, 6.894], [3.584, 1.217, 7.835], [2.689, 1.823, 10.161], [3.217, 6.475, 8.6], [10.416, 4.805, 10.537], [3.06, 3.106, 12.39], [4.309, 10.181, 10.011], [4.706, 9.832, 11.566], [8.218, 2.543, 9.198], [2.497, 7.604, 7.689], [2.541, 0.347, 13.576], [8.548, 8.969, 5.932], [0.393, 4.509, 6.668], [10.237, 8.652, 12.07], [6.854, 7.806, 7.406], [10.115, 5.268, 9.031], [3.951, 1.143, 9.397], [7.504, 1.843, 17.619], [9.142, 8.653, 8.502], [6.147, 5.694, 6.132], [2.276, 0.732, 5.702], [8.913, 0.657, 7.469], [1.272, 3.959, 10.613], [10.33, 0.14, 5.325], [1.099, 0.309, 12.686], [8.212, 4.478, 7.376], [10.365, 10.255, 11.773], [4.796, 1.503, 5.552], [9.166, 3.99, 11.162], [2.027, 4.667, 6.622], [3.095, 6.693, 10.173], [8.888, 0.262, 12.197], [5.262, 2.051, 9.748], [0.05, 9.358, 8.922], [5.336, 3.667, 9.545], [2.965, 6.787, 15.047], [1.587, 4.58, 14.352], [2.023, 7.634, 12.19], [6.69, 4.342, 6.833], [7.545, 0.778, 5.208], [4.416, 7.71, 5.938], [2.776, 3.269, 6.212], [7.496, 0.535, 11.398], [5.593, 3.934, 7.975], [2.401, 5.958, 5.654], [9.656, 5.201, 7.484], [9.346, 6.672, 6.873], [6.252, 10.179, 11.958], [8.824, 0.057, 5.937], [2.722, 3.299, 10.836], [0.671, 7.609, 11.257], [0.828, 8.147, 9.744], [1.202, 10.078, 6.03], [2.55, 5.073, 8.11], [4.798, 6.534, 8.254], [0.045, 6.149, 11.406], [3.916, 4.166, 10.113], [6.364, 1.635, 5.966], [6.598, 4.269, 10.372], [6.475, 1.238, 7.548], [7.847, 3.258, 10.616], [3.366, 1.736, 6.319], [7.773, 1.135, 8.531], [0.888, 9.844, 7.62], [3.471, 7.024, 11.707], [8.456, 7.984, 7.198], [6.737, 3.186, 5.72], [3.896, 5.75, 12.556], [7.571, 0.158, 9.807], [1.851, 8.677, 5.436], [4.268, 3.554, 18.553], [4.396, 2.307, 22.366], [0.932, 5.225, 17.305], [7.963, 3.566, 18.637], [0.917, 8.714, 18.621], [2.645, 1.159, 22.79], [9.876, 6.725, 15.161], [9.744, 7.418, 18.406], [2.643, 10.225, 21.262], [6.149, 10.223, 21.261], [6.204, 7.579, 19.006], [4.396, 3.56, 20.784], [0.85, 10.34, 17.357], [6.148, 8.85, 22.731], [9.646, 8.849, 22.742], [7.907, 8.812, 20.779], [4.597, 1.873, 17.401], [2.644, 6.411, 22.791], [3.761, 0.242, 12.499], [4.396, 0.836, 20.975], [9.644, 4.97, 21.267], [7.896, 6.088, 20.971], [6.147, 1.158, 22.789], [2.662, 10.048, 19.132], [7.954, 8.393, 18.634], [4.396, 7.558, 22.363], [9.462, 0.757, 17.501], [0.888, 8.812, 20.779], [7.898, 3.562, 20.782], [9.582, 9.887, 19.146], [6.019, 10.127, 19.026], [2.561, 1.569, 14.615], [0.895, 0.839, 20.973], [2.643, 4.971, 21.269], [4.395, 6.085, 20.976], [2.732, 6.128, 17.342], [6.074, 4.21, 19.157], [6.148, 3.6, 22.737], [5.955, 7.604, 14.485], [7.898, 0.839, 20.97], [4.118, 9.848, 17.037], [3.874, 4.545, 16.862], [0.895, 3.561, 20.786], [2.642, 8.851, 22.73], [6.146, 6.41, 22.789], [7.898, 2.306, 22.364], [6.146, 4.972, 21.266], [4.46, 8.517, 18.721], [4.397, 8.81, 20.779], [7.319, 2.128, 11.64], [2.642, 7.487, 18.899], [4.378, 8.449, 15.422], [7.966, 9.832, 17.106], [7.758, 4.93, 17.313], [2.557, 2.286, 18.907], [7.898, 7.558, 22.362], [1.284, 2.437, 16.801], [9.642, 3.598, 22.74], [6.066, 0.506, 17.254], [0.895, 3.602, 18.594], [0.892, 7.559, 22.363], [2.692, 4.827, 19.127], [9.643, 6.406, 22.791], [9.646, 10.22, 21.264], [9.646, 1.155, 22.792], [0.894, 6.086, 20.975], [2.638, 0.876, 17.513], [4.533, 8.239, 11.808], [9.596, 3.924, 16.004], [9.444, 5.819, 16.971], [2.646, 3.6, 22.742], [0.895, 2.305, 22.369], [3.476, 4.302, 14.031], [4.457, 7.324, 17.034], [7.637, 8.584, 15.102], [1.109, 7.73, 14.728], [7.766, 7.374, 16.686], [6.028, 9.912, 15.472], [9.796, 2.292, 18.706], [9.658, 4.758, 19.117], [0.283, 2.694, 14.997], [9.63, 1.047, 15.548], [1.434, 7.844, 16.743], [2.784, 9.476, 14.48]]}, "structure_after_r2SCAN": {"cell_angstrom": [10.5, 10.5, 28.0], "elements": "O Si Si O O Si Si O O Si O O Si O O O O O Si O O O O O O O O O Si O O Si O O O Si Si O O O Si O O O Si O O Si O O Si Si Si O Si O O O O Si O O Si Si Si O Si Si O O O O Hf Hf O Hf Hf O O O Hf Hf O O O O O O O O O O Hf O O O Hf Hf Hf O O O O O O Hf O Hf O O O O O O O O O Hf Hf Hf O O O Hf O O O Hf O O Hf Hf Hf O O Hf O O Hf O O Hf O Hf Po O Po Po O O O O Po O O O", "tags": "100010111110100100110000101010101110111100001000010111000110101000100110121112112212122212122221121221112221121211222221211111121211212222111122111111111111", "positions_angstrom": [[10.391, 10.485, 10.115], [2.773, 7.508, 6.09], [5.548, 6.995, 6.894], [3.584, 1.217, 7.835], [2.655, 2.017, 10.175], [3.217, 6.475, 8.6], [10.41, 4.851, 10.55], [2.936, 3.262, 12.545], [4.1, 10.314, 10.105], [4.489, 9.971, 11.657], [8.257, 2.526, 9.193], [2.497, 7.604, 7.689], [2.195, 0.182, 13.661], [8.548, 8.969, 5.932], [0.393, 4.509, 6.668], [10.132, 8.658, 12.017], [6.854, 7.806, 7.406], [10.115, 5.268, 9.031], [3.871, 1.262, 9.422], [6.934, 1.896, 17.412], [9.142, 8.653, 8.502], [6.147, 5.694, 6.132], [2.276, 0.732, 5.702], [8.913, 0.657, 7.469], [1.345, 4.188, 10.673], [10.33, 0.14, 5.325], [0.857, 0.383, 12.671], [8.212, 4.478, 7.376], [10.192, 10.261, 11.742], [4.796, 1.503, 5.552], [9.228, 3.933, 11.162], [2.027, 4.667, 6.622], [3.11, 6.74, 10.15], [8.703, 0.197, 12.17], [5.234, 2.103, 9.75], [0.05, 9.358, 8.922], [5.349, 3.72, 9.565], [2.736, 6.65, 14.953], [1.153, 4.964, 14.071], [1.926, 7.616, 12.107], [6.69, 4.342, 6.833], [7.545, 0.778, 5.208], [4.416, 7.71, 5.938], [2.776, 3.269, 6.212], [7.337, 0.586, 11.387], [5.593, 3.934, 7.975], [2.401, 5.958, 5.654], [9.656, 5.201, 7.484], [9.346, 6.672, 6.873], [6.036, 10.368, 11.992], [8.824, 0.057, 5.937], [2.743, 3.439, 10.972], [0.583, 7.631, 11.212], [0.824, 8.152, 9.713], [1.202, 10.078, 6.03], [2.55, 5.073, 8.11], [4.798, 6.534, 8.254], [-0.145, 6.222, 11.387], [3.985, 4.251, 10.226], [6.364, 1.635, 5.966], [6.669, 4.312, 10.312], [6.475, 1.238, 7.548], [7.88, 3.275, 10.592], [3.366, 1.736, 6.319], [7.773, 1.135, 8.531], [0.888, 9.844, 7.62], [3.418, 7.109, 11.682], [8.456, 7.984, 7.198], [6.737, 3.186, 5.72], [3.862, 5.866, 12.562], [7.459, 0.181, 9.803], [1.851, 8.677, 5.436], [3.679, 3.578, 18.368], [3.792, 2.445, 22.159], [0.34, 5.28, 17.082], [7.349, 3.616, 18.442], [0.343, 8.821, 18.408], [2.041, 1.297, 22.583], [9.189, 7.016, 15.031], [9.191, 7.543, 18.209], [2.039, 10.363, 21.056], [5.544, 10.361, 21.054], [5.626, 7.721, 18.87], [3.791, 3.698, 20.577], [0.258, 10.378, 17.048], [5.544, 8.988, 22.524], [9.042, 8.988, 22.535], [7.302, 8.95, 20.573], [4.048, 1.927, 17.214], [2.039, 6.55, 22.584], [3.512, 0.254, 12.671], [3.792, 0.974, 20.768], [9.039, 5.108, 21.06], [7.291, 6.226, 20.764], [5.542, 1.296, 22.582], [2.066, 10.16, 18.874], [7.373, 8.524, 18.473], [3.791, 7.696, 22.156], [8.904, 0.852, 17.243], [0.283, 8.95, 20.573], [7.294, 3.7, 20.576], [9.013, 10.033, 18.931], [5.457, 10.241, 18.803], [2.142, 1.192, 14.899], [0.29, 0.977, 20.767], [2.038, 5.109, 21.062], [3.79, 6.223, 20.77], [2.166, 6.205, 17.264], [5.477, 4.297, 18.92], [5.543, 3.738, 22.53], [5.493, 7.509, 14.411], [7.293, 0.977, 20.764], [3.577, 9.888, 16.819], [3.26, 4.571, 16.667], [0.29, 3.699, 20.58], [2.037, 8.989, 22.524], [5.541, 6.548, 22.583], [7.293, 2.444, 22.158], [5.541, 5.11, 21.059], [3.87, 8.652, 18.561], [3.792, 8.948, 20.573], [7.299, 2.187, 11.625], [2.017, 7.601, 18.753], [3.916, 8.412, 15.32], [7.44, 9.906, 16.87], [7.236, 4.835, 16.982], [1.943, 2.371, 18.607], [7.293, 7.696, 22.155], [0.644, 2.576, 16.56], [9.037, 3.736, 22.534], [5.507, 0.564, 17.009], [0.311, 3.69, 18.405], [0.288, 7.697, 22.157], [2.111, 4.913, 18.935], [9.038, 6.544, 22.585], [9.042, 10.358, 21.058], [9.041, 1.293, 22.585], [0.289, 6.224, 20.769], [2.061, 0.958, 17.142], [4.412, 8.367, 11.807], [9.103, 4.276, 15.361], [8.825, 5.906, 16.788], [2.041, 3.739, 22.535], [0.29, 2.443, 22.162], [3.172, 4.702, 14.152], [3.901, 7.358, 16.986], [7.128, 8.546, 14.973], [0.655, 7.236, 14.487], [7.164, 7.416, 16.616], [5.51, 9.89, 15.269], [9.212, 2.401, 18.437], [9.032, 4.866, 18.882], [-0.265, 2.833, 14.749], [8.986, 1.344, 15.29], [0.957, 7.773, 16.432], [2.278, 9.166, 14.271]]}, "run_times": ["melt and quench of 2 cells with the learned potential PET-MAD, 64 runs (156 atoms): 1,996 to 5,693 s each on 4 vCPUs (AMD EPYC, Intel Xeon).", "r²SCAN relaxation, 128 runs (156 atoms): 351 to 2,498 s each on 16 vCPUs (AMD EPYC, Intel Xeon).", "HSE06 single point, 4 runs (156 atoms): 860 to 1,402 s each on 16 vCPUs (AMD EPYC, Intel Xeon)."]}